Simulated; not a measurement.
{"formula": "Ca2IrPt3Si4", "space_group": "P-4m2", "property": "optical response and colour of a metal", "method": {"name": "r²SCAN", "program": "dft", "known_error": "In our tests on 21 metals, its reflectance near 633 nm missed the measured one by 4 percentage points in the median, but by 19 to 28 in copper, TiN and AuAl₂, and in an earlier test by 38 in VN."}, "notes": ["The spectrum is that of independent particles, without local fields or spin–orbit coupling. The free electrons' damping isn't calculated, but taken as 0.1 eV. The transitions between bands are smeared by 0.1 eV, and their lifetimes, which would smooth peaks and dips, are left out.", "A reflectance is a flat surface's at normal incidence, and the colour is that of its mirror reflection in daylight. They and ε are means over polarisations. The film is free-standing and has that mean ε, and the sunlight is AM1.5G. The sphere is far smaller than the wavelength, and a value for a range is a mean over photon energy.", "The lowest plasmon is taken as the first energy at which ε₁ rises through zero with an ε₂ under 2, or under 5 if that zero is sharp. The strongest peak of energy loss can lie far higher. Over 8 eV ε₁ often grazes zero, so the plasmon can be many eV wide, and another zero could have counted. Its energy hasn't been tested against measurement."], "values": {"unscreened_plasma_energy_of_free_electrons_eV": 4.24, "least_unscreened_plasma_energy_over_polarisations_eV": 1.8, "polarisation_of_plasmon_and_onset": "across c", "lowest_plasmon_eV": 18.17, "interband_onset_eV": null, "reflectance_percent": {"450 nm": 52, "550 nm": 55, "633 nm": 57, "650 nm": 59}, "permittivity_at_633_nm": {"ε1": -5.4, "ε2": 14}, "interband_ε2": {"0.5 eV": 44, "0.75 eV": 49, "1 eV": 39, "1.25 eV": 35, "1.5 eV": 26, "2 eV": 14, "3 eV": 7.8, "5 eV": 6.6}, "plasmonic_quality_−ε1/ε2_at_633_nm": 0.37, "colour_CIELAB": {"L*": 79, "a*": 0, "b*": 3, "C*": 3}, "sunlight_absorbed_by_an_opaque_piece_percent": 40, "daylight_through_a_10_nm_film_percent": 31, "width_of_hyperbolic_range_eV": 0.23, "absorption_of_a_small_sphere_in_water_um2_per_um3": {"400 to 700 nm": 24, "700 to 1350 nm": 5.3}, "mean_interband_ε2_from_800_to_2500_nm": 40}, "structure": {"cell": {"a": 4.093, "c": 10.166}, "sites": [["Ca", "2g", 0, 0.5, 0.2534], ["Ir", "1a", 0, 0, 0], ["Pt", "1b", 0.5, 0.5, 0], ["Pt", "2g", 0, 0.5, 0.6298], ["Si", "1c", 0.5, 0.5, 0.5], ["Si", "1d", 0, 0, 0.5], ["Si", "2g", 0, 0.5, 0.8677]], "relaxed_in": "r²SCAN", "starting_structure": "a calculated one from the Alexandria database"}, "ground_state": {"method": "r²SCAN", "program": "dft", "energy_above_hull_meV_per_atom": 0, "magnetic_order": "none"}, "notes_on_the_results": {"notes": ["The free electrons' plasma energy is 4.24 eV (5.0 across c and 1.8 along c). The plasmon is given for light polarised across c, where the crystal conducts best. That polarisation's ε₁ first rises through zero at 3.78 eV, but with an ε₂ of 6.4 that is too damped to count as a plasmon. The lowest zero that is sharp, or has little loss, is the plasmon at 18.17 eV.", "Up to 8 eV, the mean ε₂ of the transitions between bands has a local peak of 51 at 0.7 eV. For light polarised across c, the ε₂ of the transitions between bands is already over 1 at 0.3 eV, the lowest energy that is looked at, so no onset is given. A clear window, in which it stays under 1 just above the plasmon, is looked for only where the plasmon lies under 5 eV.", "At 633 nm, by axis, ε is −1.7 + 15i across c and −13 + 14i along c. Depending on the polarisation, it reflects 51% across c and 70% along c, a contrast of 19 points.", "The absorption of a small sphere of it in water has no strong, clear peak between 0.5 and 5 eV, but rises to 49 μm² per μm³ by 5 eV. The sphere's plasmon needs ε₁ near −3.5 and a small ε₂.", "From 0.3 eV, the lowest energy that is looked at, to 0.53 eV the crystal is hyperbolic: ε₁ is negative for one polarisation and positive for another, and in both larger in size than ε₂. The loss matters least at 0.32 eV, where ε is −190 + 89i across c and 71 + 33i along c. Its upper end is set by the positive ε₁, and just beyond it ε is 78 + 80i along c."]}, "run_times": {"this_property": ["r²SCAN single point with independent-particle optics (10 atoms, 384 k-points, 81 empty bands, k·p interpolation between the k-points): 27 min on 4 vCPUs (AMD EPYC)."]}}